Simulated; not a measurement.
{"molecule": "MoS3", "what": "The cross section and rate for the ionisation of molybdenum trisulfide by electrons, with its polarisability, in the gas", "formula": "MoS3", "about": "Each species is calculated as one molecule in vacuum, in its lowest form found. Molecules are chosen to fill series, and some have never been made.", "series": ["The ions of MS3, in the gas", "The ions of MoO₃₋ₙSₙ, in the gas", "The ions of MoSₙ, in the gas"], "method": {"structure": "The lowest form found of the neutral, a singlet, from starts that the learned potential OrbMol-v2 proposed. It was relaxed in ωB97X-D3(BJ), in PySCF.", "cross_section": "The binary-encounter-Bethe (BEB) model of Kim and Rudd (Phys. Rev. A 50, 3954), a formula with no fitted constant, on the binding and kinetic energies of Hartree–Fock orbitals from PySCF 2.15.1. Those are in def2-TZVP. The level with the largest share (95%) of the orbital that ωB97X-D3(BJ)'s ion lacks is moved to ωB97M-V's vertical ionisation energy, as is any that lies above that, and the others keep Hartree–Fock's energies, which are often too deep. The rates depend strongly on those levels, so they're rougher than the peak. It's the total over all the ions that a collision gives, but leaves out excitation followed by autoionisation. Orbitals of like energies are listed together. Atoms beyond Ne have that basis uncontracted, and SBKJC core potentials, after Huo and Kim (Chem. Phys. Lett. 319, 576). Ionisation from those cores is left out.", "on_G₀W₀'s_levels": "The same sum, on ωB97X-D3(BJ)'s orbitals in that basis, with their binding energies from PySCF's G₀W₀ (density-fitted, by analytic continuation), and with no level moved. Each estimates a band of the photoelectron spectrum, without spin–orbit coupling, though beyond about 20 eV a real band often breaks up into satellites. Levels that DFT puts deeper than 40 eV only keep DFT's energies, and are marked so. A level's make-up is Löwdin's, in the free atoms' orbitals.", "dipole_and_polarisability": "ωB97M-V without its VV10 term, in PySCF, with all electrons in x2c-TZVPPall and diffuse functions. The polarisability is the electronic part alone, from the dipole in small static fields."}, "checks_against_measurements": ["On 1 measured peak cross section of a transition metal's compound, BEB on Hartree–Fock's levels is off by 0.30 Å² (2.0%), but that is too few to judge. BEB on G₀W₀'s levels is off by 9.7%.", "The rates, and the cross sections away from the peak, aren't checked.", "On 23 measured first photoelectron bands of transition metals' compounds (mostly closed shells), G₀W₀ is off by a mean of 0.25 eV (2.6%) and at most 0.7 eV, which passes the limit of 5% that was set beforehand. Their deeper levels aren't checked.", "On 16 measured polarisabilities (of hydrides, halides, three metallocenes and OsO4), ωB97M-V is off by a mean of 0.31 Å³ (3.6%), which passes the limit of 6% that was set beforehand, as do its trends. It had no case like this one, so this counts as unchecked."], "doubts": ["Some of these results are doubtful; see the notes after them."], "vertical_ionisation_energy_eV": {"ωB97M-V": 8.91, "PBE0-D3(BJ)": 8.81, "r²SCAN-D4": 8.76, "B2GP-PLYP-D3(BJ)": 9.32, "CCSD(T)": 8.87}, "Hartree–Fock_orbitals_[binding_eV,kinetic_eV,electrons]": [[9.3, 20.2, 2, "moved to the ionisation energy"], [10.3, 20.2, 4], [11.0, 19.7, 2], [12.7, 28.3, 4], [12.8, 24.2, 2], [13.6, 30.7, 4], [24.6, 16.5, 4], [25.2, 13.6, 2], [54.0, 50.0, 6], [85.5, 33.0, 2]], "BEB_cross_section_Å²": {"10 eV": 0.249, "12 eV": 1.37, "15 eV": 3.95, "20 eV": 7.87, "30 eV": 12.3, "50 eV": 15.3, "70 eV": 15.4, "100 eV": 14.5, "200 eV": 10.9, "500 eV": 6.19, "1000 eV": 3.7}, "its_peak": {"eV": 62, "Å²": 15.5}, "BEB_rate_coefficient_for_Maxwellian_electrons_m³_per_s": {"kT = 2 eV": {"value": 7e-16, "with_the_methods'_highest_and_lowest_ionisation_energies": [6.2e-16, 7.3e-16]}, "kT = 3 eV": {"value": 5.1e-15, "with_the_methods'_highest_and_lowest_ionisation_energies": [4.7e-15, 5.2e-15]}, "kT = 5 eV": {"value": 2.9e-14, "with_the_methods'_highest_and_lowest_ionisation_energies": [2.8e-14, 2.9e-14]}, "kT = 10 eV": {"value": 1.3e-13, "with_the_methods'_highest_and_lowest_ionisation_energies": [1.3e-13, 1.3e-13]}}, "on_G₀W₀'s_levels": {"G₀W₀_levels_[binding_eV,kinetic_eV,electrons,make-up]": [[8.9, 20.5, 2, "100% S 3p"], [9.8, 20.2, 4, "94% S 3p"], [10.7, 20.3, 2, "88% S 3p"], [11.6, 31.3, 4, "51% S 3p, 45% Mo 4d"], [11.8, 26.4, 2, "65% S 3p, 26% Mo 4d"], [12.2, 30.1, 4, "51% S 3p, 44% Mo 4d"], [20.6, 16.2, 4, "87% S 3s"], [21.0, 13.5, 2, "79% S 3s"], [47.7, 49.8, 6, "98% Mo 4p", "DFT's"], [74.8, 33.1, 2, "96% Mo 4s", "DFT's"]], "BEB_cross_section_Å²": {"10 eV": 0.331, "12 eV": 1.8, "15 eV": 5.11, "20 eV": 9.32, "30 eV": 14.4, "50 eV": 17.4, "70 eV": 17.4, "100 eV": 16.2, "200 eV": 12.2, "500 eV": 6.85, "1000 eV": 4.08}, "its_peak": {"eV": 60, "Å²": 17.6}, "BEB_rate_coefficient_for_Maxwellian_electrons_m³_per_s": {"kT = 2 eV": 9.1e-16, "kT = 3 eV": 6.4e-15, "kT = 5 eV": 3.5e-14, "kT = 10 eV": 1.5e-13}, "agreement": "Its first level, at 8.88 eV, is within 1% of ωB97M-V's vertical ionisation energy. Its peak is 13% above that on Hartree–Fock's levels, and its rate at kT = 3 eV is 27% above theirs."}, "in_ωB97M-V": {"dipole_moment_D": 3.12, "mean_polarisability_Å³": 16.1}, "atoms_in_ωB97X-D3(BJ)_Å": "Mo 0.000 0.000 0.000; S 0.635 0.603 -1.897; S 1.597 -0.888 1.014; S -1.552 -1.386 -0.198", "notes_on_the_results": {"doubts": ["In the reference determinant of CCSD(T), MoS3⁺ at the neutral's structure is a mixture of spins (⟨S²⟩ is 0.90, against 0.75 for a pure doublet), which makes CCSD(T) and B2GP-PLYP-D3(BJ) less sure."]}, "run_times": ["ωB97X-D3(BJ) relaxations of a neutral species, with its vibrations, and its single points in four functionals and with spin–orbit coupling, and its ions at that structure, its Hartree–Fock orbitals and its dipole in small fields, in PySCF (4 atoms): 554 s on 4 vCPUs (AMD EPYC).", "ωB97X-D3(BJ) single points of a neutral and its cation, with the neutral's Hartree–Fock orbitals and G0W0 levels, in PySCF (4 atoms): 53 s on 4 vCPUs (Intel Xeon)."]}